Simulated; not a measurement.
{"series": "Sn adatoms on metals' bcc (110) faces", "what_changes": "the substrate's metal", "about": "These values are gathered from the members' own records, and the series may have further members that aren't given here. A pair of members is compared in the methods that have both. The methods disagree on it if two put it in opposite orders, each by more than any stated margin, and it's otherwise too close to tell if one is within that margin. Signs are counted likewise. A percentage is null where the mean size is within the margin. Agreement between methods doesn't show that they're right.", "quantities": [{"quantity": "barrier for hopping, in the easiest direction, in eV", "methods_and_checks": ["Plane-wave PAW in the DFT code. Sites and paths were searched on a learned potential that was corrected to each member's first method, and were converged in every semilocal one, while any hybrid's values are single points. A barrier for hopping is the highest saddle on the lowest route that was found from the adatom's lowest site to a copy of it, less that site's energy. On flat faces, mostly of metals, r²SCAN+rVV10's barriers have a median error of 26% against 87 measurements, which misses our mark of 20%."], "members": [{"member": "V(110)", "note": "Its own record lists a doubt.", "PBEsol": 0.08, "r²SCAN+rVV10": 0.046, "RPBE": 0.075}, {"member": "Fe(110)", "RPBE": 0.142, "r²SCAN+rVV10": 0.193}, {"member": "Nb(110)", "r²SCAN+rVV10": 0.261, "PBEsol": 0.277, "RPBE": 0.231}, {"member": "Mo(110)", "r²SCAN+rVV10": 0.451, "PBEsol": 0.426, "RPBE": 0.375}, {"member": "Ta(110)", "r²SCAN+rVV10": 0.272, "PBEsol": 0.261, "RPBE": 0.21}, {"member": "W(110)", "r²SCAN+rVV10": 0.485, "PBEsol": 0.462, "RPBE": 0.396}], "agreement": {"margin": 0.02, "RPBE against r²SCAN+rVV10": {"on_each_member's_sign": {"agree": 6, "disagree": 0}, "on_each_pair's_order": {"agree": 14, "disagree": 0, "too_close_to_tell": 1}, "mean_difference": -0.0465, "mean_absolute_difference_as_percent_of_the_mean_size": 19.7, "mean_absolute_difference_in_changes_between_members_as_percent_of_their_mean_size": 24.8}, "PBEsol against r²SCAN+rVV10": {"on_each_member's_sign": {"agree": 5, "disagree": 0}, "on_each_pair's_order": {"agree": 9, "disagree": 0, "too_close_to_tell": 1}, "mean_difference": -0.0018, "mean_absolute_difference_as_percent_of_the_mean_size": 7.2, "mean_absolute_difference_in_changes_between_members_as_percent_of_their_mean_size": 14.7}}}, {"quantity": "adsorption energy, in eV", "methods_and_checks": ["Plane-wave PAW in the DFT code. Sites and paths were searched on a learned potential that was corrected to each member's first method, and were converged in every semilocal one, while any hybrid's values are single points. An adsorption energy is from the clean slab and the free atom, and is negative where the atom binds. Against 26 measured adsorption energies of metal atoms, nearly all on metals, r²SCAN+rVV10's median error is 26% (0.53 eV; always guessing the measured median gives 15%), and it binds too strongly in 21. That misses our mark of 10%."], "members": [{"member": "V(110)", "note": "Its own record lists a doubt.", "PBEsol": -4.373, "r²SCAN+rVV10": -4.185, "RPBE": -3.629}, {"member": "Fe(110)", "RPBE": -3.751, "r²SCAN+rVV10": -4.513}, {"member": "Nb(110)", "r²SCAN+rVV10": -4.212, "PBEsol": -4.279, "RPBE": -3.489}, {"member": "Mo(110)", "r²SCAN+rVV10": -4.646, "PBEsol": -4.712, "RPBE": -3.858}, {"member": "Ta(110)", "r²SCAN+rVV10": -4.401, "PBEsol": -4.409, "RPBE": -3.636}, {"member": "W(110)", "r²SCAN+rVV10": -4.783, "PBEsol": -4.812, "RPBE": -3.973}], "agreement": {"margin": 0.02, "all methods": {"on_each_member's_sign": {"agree": 6, "disagree": 0}, "on_each_pair's_order": {"agree": 13, "disagree": 1, "too_close_to_tell": 1}}, "RPBE against r²SCAN+rVV10": {"on_each_member's_sign": {"agree": 6, "disagree": 0}, "on_each_pair's_order": {"agree": 13, "disagree": 1, "too_close_to_tell": 1}, "mean_difference": 0.734, "mean_absolute_difference_as_percent_of_the_mean_size": 16.5, "mean_absolute_difference_in_changes_between_members_as_percent_of_their_mean_size": 33.3}, "PBEsol against r²SCAN+rVV10": {"on_each_member's_sign": {"agree": 5, "disagree": 0}, "on_each_pair's_order": {"agree": 9, "disagree": 1}, "mean_difference": -0.0716, "mean_absolute_difference_as_percent_of_the_mean_size": 1.6, "mean_absolute_difference_in_changes_between_members_as_percent_of_their_mean_size": 24.4}}}]}